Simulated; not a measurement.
{"formula": "La4AsNSe2", "space_group": "P2/m", "property": "orbital make-up of the electronic states", "method": {"name": "r²SCAN+rVV10, with Löwdin's projections of the states", "program": "our DFT code", "known_error": "In our tests on 61 crystals, our DFT code and VASP agreed within 0.05 eV on a centre and 1 point on a share nine times in ten, but another choice of orbitals often changes a share by 10 to 60% of itself, and typically moves a centre by 0.1 eV, or by 0.3 for an early metal's d and 0.7 for a metal's p."}, "notes": ["Our DFT code projects the states on free atoms' orbitals, made orthogonal by Löwdin's method, and our own script averages over energy, so counts and shares are approximate.", "A shell's centre is the mean energy of the middle 80% of its filled states, over all its element's atoms, and its marks are the means around their 10% and 90% points. Its count includes its share of the bonds, so a formally empty shell has one too.", "What a shell has below the lowest energy that is counted, as in the 2s bands of N, O and F, is left out, so its count can be short.", "Energies are from the Fermi level, and states are counted down to −12 eV, or −17 for As 4s. A shell may have gaps between its marks, so its centre is a mean and needn't be a level. Weight in a distant band can pull a mark far out, and the centre too.", "Densities of states are of both spins, and are converged to about 5%, except beside narrow peaks and in dips. Those at the Fermi level are averaged over about 0.1 eV, so beside a steep edge they take in its tail.", "The rest of the states lies in shells that aren't named, such as most elements' outer s, or in no orbital, as between the atoms. Most metals' empty p shells aren't projected on, so their neighbours' counts and shares take in part of that weight.", "The d shell of La is wide enough to take in part of the neighbours' states, so its weight in the filled states and at the Fermi level can be too high.", "The f shell of La is empty in the free atom, so its count is mixed in from other states, and its weight in the filled states and at the Fermi level depends much on the projection.", "These states are calculated without spin–orbit coupling, which would split Se 4p."], "values": {"filled_shells": {"La 5d": {"electrons_per_atom": 1.8, "centre_eV": -2.76, "lower_mark_eV": -5.3, "upper_mark_eV": -0.3}, "La 4f": {"electrons_per_atom": 0.2, "centre_eV": -2.34, "lower_mark_eV": -4.2, "upper_mark_eV": -0.2}, "As 4s": {"electrons_per_atom": 1.4, "centre_eV": -10.49, "lower_mark_eV": -10.6, "upper_mark_eV": -10.3}, "As 4p": {"electrons_per_atom": 3.6, "centre_eV": -2.52, "lower_mark_eV": -3.6, "upper_mark_eV": -2.1}, "N 2p": {"electrons_per_atom": 4.0, "centre_eV": -2.61, "lower_mark_eV": -3.4, "upper_mark_eV": -2.3}, "Se 4p": {"electrons_per_atom": 4.5, "centre_eV": -3.88, "lower_mark_eV": -4.8, "upper_mark_eV": -2.5}}, "states_at_the_fermi_level_per_eV_per_atom": 0.37, "mean_states_per_eV_per_atom_in_ranges_from_the_fermi_level": {"−1.5 to 0 eV": 0.17, "−0.3 to 0 eV": 0.38, "0 to 0.3 eV": 0.35, "0 to 1.5 eV": 0.61}, "shares_at_the_fermi_level_percent": {"La 5d": 77, "La 4f": 12, "Se 4p": 4, "As 4p": 3, "N 2p": 1, "the rest": 3}, "states_at_the_fermi_level_per_eV_per_atom_of_its_element": {"La 5d": 0.57, "La 4f": 0.086, "As 4s": 0.002, "As 4p": 0.078, "N 2p": 0.04, "Se 4p": 0.063}}, "structure": {"cell": {"a": 7.2, "b": 4.139, "c": 7.368, "beta": 108.9}, "sites": [["La", "2m", 0.2819, 0, 0.7862], ["La", "2n", 0.2667, 0.5, 0.2249], ["As", "1a", 0, 0, 0], ["N", "1e", 0.5, 0.5, 0], ["Se", "1f", 0, 0.5, 0.5], ["Se", "1g", 0.5, 0, 0.5]], "relaxed_in": "r²SCAN+rVV10", "starting_structure": "a calculated one from the Alexandria database"}, "ground_state": {"method": "r²SCAN+rVV10", "program": "our DFT code", "energy_above_hull_meV_per_atom": 89, "magnetic_order": "none"}, "notes_on_the_results": {"notes": ["Within 1.5 eV of the Fermi level the density of states, per eV and atom and averaged over about 0.1 eV, is highest (1.25) at the upper end of that range. Unaveraged, it is under 0.002, as in a gap or a very light band, from about −1.71 to −1.21 eV."]}, "run_times": {"this_property": ["Our DFT code, r²SCAN+rVV10 single point with density of states (8 atoms, 225 k-points, 1,600-point k-mesh for the density of states): 46 s on 16 vCPUs (Intel Xeon)."]}}